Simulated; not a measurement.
{"formula": "K2TeCl5", "space_group": "Cmcm", "property": "plasma frequency and Fermi velocity", "method": {"name": "r²SCAN+rVV10", "program": "The DFT code and BoltzTraP2 26.3.1", "known_error": "In our tests on 28 metals, its plasma frequencies missed the measured ones by 13% in the median and were mostly too high, most of all in the magnets Fe and FeSn, at 1.7 and 2.6 times the measured."}, "notes": ["BoltzTraP2 interpolated the bands from 193 irreducible k-points. The sums over the Fermi surface are at 300 K, without spin–orbit coupling. The plasma frequency is Drude's, unscreened. All electrons are taken to have one mean free path λ, which isn't calculated. Correlations that make electrons heavier are left out."], "caution": "Some of these results are doubtful; see the notes after them.", "structure": {"cell": {"a": 5.992, "b": 14.268, "c": 13.418}, "sites": [["K", "8f", 0, 0.1628, 0.0808], ["Te", "4c", 0, 0.8229, 0.25], ["Cl", "4c", 0, 0.3116, 0.25], ["Cl", "8f", 0, 0.0525, 0.6194], ["Cl", "8f", 0, 0.3028, 0.6043]], "relaxed_in": "r²SCAN+rVV10", "starting_structure": "a calculated one from the Alexandria database"}, "values": {"plasma_frequency_eV": 2.28, "rms_fermi_velocity_1e5_m_per_s": 9.8, "resistivity_times_mean_free_path_1e-16_ohm_m2": 92.7, "lowest_plasma_frequency_eV": 0.02, "highest_plasma_frequency_eV": 3.94, "resistivity_times_mean_free_path_along_best_axis_1e-16_ohm_m2": 30.9, "resistivity_times_mean_free_path_along_worst_axis_1e-16_ohm_m2": null}, "ground_state": {"method": "r²SCAN+rVV10", "program": "dft", "energy_above_hull_meV_per_atom": 119, "magnetic_order": "none"}, "notes_on_the_results": {"notes": ["The plasma frequency is 3.94 eV along a, 0.07 along c and 0.02 along b, with a root mean square of 2.28. On their own k-mesh, these sums have 0.074 states per eV and atom at the Fermi level.", "The resistivity times λ is 30.9 × 10⁻¹⁶ Ω m² along a, over 100000 along c and over 100000 along b, with a harmonic mean of 92.7. A product of over 999 isn't given as a value, since it is only rough, and the k-mesh's noise can make it far too low.", "A plasma frequency under 0.2 eV may be mostly the k-mesh's noise.", "Its free electrons move almost only along one direction. Such a metal often opens a gap by a Peierls distortion, which needs a larger cell or less symmetry than the relaxation allows.", "The remaining notes are on the crystal's structure and ground state.", "In our runs, under 1% of the halogen-rich crystals that began from a measured structure were metals without moments. So the real crystal may distort, split its valences or take moments, and have a gap, though HSE06 seldom opened one in such a metal's own structure."]}, "run_times": {"this_property": ["r²SCAN+rVV10 single point with band energies, 5 runs (16 atoms, 80 k-points): from 16 s (bands at 78 k-points) to 51 s (bands at 320 k-points) on 16 vCPUs (Intel Xeon), summing to 2.7 min.", "BoltzTraP2, band interpolation and Boltzmann transport, 3 runs (16 atoms, 2 bands): from 2 s (34 irreducible k-points) to 2 s (193 irreducible k-points) on 4 vCPUs (AMD EPYC), summing to 6 s.", "Together these used 44 vCPU-minutes."]}}